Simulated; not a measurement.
{"formula": "ScNiIrZn", "space_group": "Pmmm", "property": "Bader charges", "method": {"name": "r²SCAN, with Bader's analysis of the density", "program": "our DFT code", "known_error": "In our tests on over 100 crystals, our DFT code's and VASP's mean charges of an element differed by 0.01 e in the median, and by about 0.3 e at most, in perchlorates, where our DFT code's match a calculation with all the electrons."}, "notes": ["A Bader charge is not an oxidation state: in a salt it's usually smaller, and in an alloy it also counts how the atoms share the space.", "Our own script averages the atoms' charges, and gives any maximum of the density on a bond between two like atoms of a non-metal or metalloid to those atoms.", "Electrons between the atoms, as in an electride, count as an atom's unless the density has a maximum there.", "The values leave out spin–orbit coupling."], "values": {"mean_charges_e": {"Sc": 1.57, "Ni": -0.42, "Ir": -1.3, "Zn": 0.16}, "mean_basin_volumes_Å3": {"Sc": 9.3, "Ni": 14.1, "Ir": 20.9, "Zn": 12.4}}, "structure": {"cell": {"a": 3.484, "b": 4.024, "c": 4.039}, "sites": [["Sc", "1a", 0, 0, 0], ["Ni", "1d", 0.5, 0, 0.5], ["Ir", "1f", 0.5, 0.5, 0], ["Zn", "1g", 0, 0.5, 0.5]], "relaxed_in": "r²SCAN", "starting_structure": "a calculated one from the Alexandria database"}, "ground_state": {"method": "r²SCAN", "program": "our DFT code", "energy_above_hull_meV_per_atom": 101, "magnetic_order": "none"}, "run_times": {"this_property": ["Our DFT code, r²SCAN single point with Bader charges (4 atoms, 3,696 k-points): 23 s on 4 vCPUs (AMD EPYC)."]}}